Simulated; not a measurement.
{"guest": "Ga", "face": "hexagonal MoSi₂(10-11)", "about": "Ga in place of Si, from the face inwards. That bears on whether it gathers at the face of a growing film of MoSi2, or is buried in it. The face was cut from the crystal with a = 4.61, c = 6.60 Å, with Si outermost.", "method": "Plane-wave PAW DFT in VASP 6.6.1, with its usual datasets at 450 eV. rev-vdW-DF2 made the structures, from the proposals of the learned potential PET-MAD. RPBE, BEEF-vdW and r²SCAN+rVV10 are single points on those, with all lengths scaled to each one's own lattice. The face is an ideal one, in a small cell with no other defect, and energies are electronic unless they say otherwise. The slab is Mo18Si40, 10.2 Å thick with its lowest 18 atoms held, in a cell of 0.71 nm² by 23.8 Å. Its k-mesh is 3×3 for structures and 4×4 shifted for energies, which are extrapolated from a Gaussian smearing of 0.2 eV, and have a dipole correction. The slab's runs have no spin, and each state was tested for a magnet from one start in rev-vdW-DF2. Against rev-vdW-DF2's, lengths are +0.5% in RPBE, +0.0% in BEEF-vdW, -0.5% in r²SCAN+rVV10. The guest is counted from GaH3 less 3/2 H2, in the gas, and the atom that it replaces from solid Si, which needn't be in equilibrium with this compound.", "search": "One Si atom was replaced in each of 4 of its planes. At each site, PET-MAD relaxed 32 starts up to 1.5 Å off the site, and DFT the lowest one or two that stayed within 2.4 Å of it and left the other atoms on theirs. Any structure in which whole planes of the film had slid was set aside, even if lower, since these values are for the unfaulted film. The guest may be lower between the atoms, on top of the face, or where a neighbour has filled the site, none of which is sought here, and nor is any barrier.", "known_errors": ["Our check against measurements, mostly quoted ones, had only lone atoms in pure metals, with no halogen and only two on a lattice site. It added the interstitials' zero-point energies. For the deepest H's energy against the enthalpy of solution in the bulk, in 14 cases (H), rev-vdW-DF2 was off by a mean 0.11 eV (24% of their mean size), and by 21% in the changes between them, which met our mark. The first figure is 42% in RPBE, 52% in BEEF-vdW and 23% in r²SCAN+rVV10. For the face's state against the deepest, beside the enthalpy of segregation, in 15 cases (C, S, Si and H), rev-vdW-DF2 was off by a mean 0.29 eV (23% of their mean size), and by 56% in the changes between them, which missed our mark. The first figure is 25% in RPBE, 25% in BEEF-vdW and 30% in r²SCAN+rVV10. Those on a lattice site were off by 0.70 eV (50%) and 0.75 eV (79%), against measurements that we had marked beforehand as weak.", "In random samples, the differences between a case's states and tops moved by a mean 0.01 eV (1% of their mean size) and at most 0.10 eV, in 174 cases, with two more k-points each way in rev-vdW-DF2. Lone atoms' formation energies then moved by a mean 0.01 eV (1% of their mean size) and at most 0.14 eV, in 171 cases. The Bader charges' grid wasn't tested.", "Our DFT code, a second code with its own datasets, differed on the energies between states and tops by a mean 0.02 eV (1% of their mean size) and at most 0.14 eV, in 122 cases, and in r²SCAN+rVV10 by a mean 0.02 eV (1% of their mean size) and at most 0.15 eV, in 122 cases. It didn't repeat the formation energies.", "On lattice sites, a larger slab moved those differences in rev-vdW-DF2 by a mean 0.11 eV (13% of their mean size) and at most 0.53 eV, in 18 cases, and the formation energies by a mean 0.09 eV (5% of their mean size) and at most 0.59 eV, in 20 cases.", "Between the atoms, a larger slab moved those differences in rev-vdW-DF2 by a mean 0.08 eV (4% of their mean size) and at most 0.37 eV, in 9 cases, and the formation energies by a mean 0.05 eV (4% of their mean size) and at most 0.20 eV, in 9 cases.", "With three times the starts, on the same potential, 1 of 119 states and 1 of 15 tops were new or over 0.05 eV lower."], "sites": [{"site_under_the_outermost_atoms_Å": 0.0, "the_guest_lies": "in the site", "formation_energy_eV": {"rev-vdW-DF2": -1.46, "RPBE": -1.13, "BEEF-vdW": -1.39, "r²SCAN+rVV10": -1.42, "range": "0.33 eV, 24% of their mean size", "signs": "agree"}, "energy_over_that_at_4.5_Å_eV": {"rev-vdW-DF2": -0.46, "RPBE": -0.55, "BEEF-vdW": -0.63, "r²SCAN+rVV10": -0.34, "range": "0.29 eV, 59% of their mean size", "signs": "agree"}, "in_rev-vdW-DF2": {"move_off_the_site_Å": 0.34, "height_over_the_clean_face's_outermost_atoms_Å": 0.28, "nearest_neighbours_Å": {"Si": [2.63, 2.75, 3.17, 3.19], "Mo": [2.76, 2.89, 2.96]}, "bader_charge_e": 0.14, "largest_move_of_a_film_atom_Å": 0.12, "it_and_its_neighbours_Å": "Ga 0.00 0.00 0.28; Si -2.48 -0.83 0.01; Si 1.23 0.27 -2.16; Mo -0.11 2.32 -1.21; Mo 1.21 -2.17 -1.21; Mo -1.24 -0.47 -2.37; Si 3.02 -0.48 -0.56; Si -2.47 1.54 -1.02"}}, {"site_under_the_outermost_atoms_Å": 0.6, "the_guest_lies": "in the site", "formation_energy_eV": {"rev-vdW-DF2": -1.5, "RPBE": -1.16, "BEEF-vdW": -1.39, "r²SCAN+rVV10": -1.54, "range": "0.38 eV, 27% of their mean size", "signs": "agree"}, "energy_over_that_at_4.5_Å_eV": {"rev-vdW-DF2": -0.51, "RPBE": -0.58, "BEEF-vdW": -0.63, "r²SCAN+rVV10": -0.46, "range": "0.17 eV, 31% of their mean size", "signs": "agree"}, "in_rev-vdW-DF2": {"move_off_the_site_Å": 0.19, "height_over_the_clean_face's_outermost_atoms_Å": -0.39, "nearest_neighbours_Å": {"Si": [2.6, 2.67, 2.74, 3.12], "Mo": [2.66, 2.76, 2.81]}, "bader_charge_e": 0.11, "largest_move_of_a_film_atom_Å": 0.06, "it_and_its_neighbours_Å": "Ga 0.00 0.00 -0.39; Si -1.74 0.71 -2.18; Mo -1.85 -1.73 -1.21; Si 2.63 -0.31 -0.02; Si 1.36 0.48 -2.72; Mo 1.41 -2.00 -1.67; Mo 0.05 2.49 -1.70; Si -3.09 0.27 0.00"}}, {"site_under_the_outermost_atoms_Å": 2.7, "the_guest_lies": "in the site", "formation_energy_eV": {"rev-vdW-DF2": -1.0, "RPBE": -0.58, "BEEF-vdW": -0.76, "r²SCAN+rVV10": -1.08, "range": "0.50 eV, 58% of their mean size", "signs": "agree"}, "energy_over_that_at_4.5_Å_eV": {"rev-vdW-DF2": 0.0, "RPBE": 0.0, "BEEF-vdW": 0.0, "r²SCAN+rVV10": 0.0, "range": "0.00 eV, of values near zero", "signs": "too near zero to tell"}, "in_rev-vdW-DF2": {"move_off_the_site_Å": 0.02, "height_over_the_clean_face's_outermost_atoms_Å": -2.74, "nearest_neighbours_Å": {"Mo": [2.58, 2.65, 2.66, 2.73, 2.81], "Si": [2.58, 2.63, 2.63, 2.67, 2.74, 3.08]}, "bader_charge_e": 0.06, "largest_move_of_a_film_atom_Å": 0.06, "it_and_its_neighbours_Å": "Ga 0.00 0.00 -2.74; Mo 2.49 -0.53 -2.36; Si -1.81 -1.74 -3.35; Si 1.14 1.54 -0.94; Si -1.40 -0.48 -0.56; Mo -1.79 0.65 -4.58; Mo -1.34 2.00 -1.63; Si 0.01 2.36 -4.00; Mo 0.00 -2.49 -1.64; Si 1.35 -2.04 -3.99; Mo 1.38 0.39 -5.16; Si 1.22 -0.76 -0.02"}}, {"site_under_the_outermost_atoms_Å": 4.5, "the_guest_lies": "in the site", "formation_energy_eV": {"rev-vdW-DF2": -1.0, "RPBE": -0.58, "BEEF-vdW": -0.76, "r²SCAN+rVV10": -1.08, "range": "0.50 eV, 58% of their mean size", "signs": "agree"}, "in_rev-vdW-DF2": {"move_off_the_site_Å": 0.01, "height_over_the_clean_face's_outermost_atoms_Å": -4.53, "nearest_neighbours_Å": {"Si": [2.57, 2.59, 2.63, 2.7, 2.73, 3.12], "Mo": [2.61, 2.63, 2.66, 2.7, 2.72]}, "bader_charge_e": 0.06, "largest_move_of_a_film_atom_Å": 0.07, "it_and_its_neighbours_Å": "Ga 0.00 0.00 -4.53; Si -1.14 -1.54 -6.24; Si 1.06 0.33 -2.19; Mo 2.50 0.76 -4.55; Si -0.06 -2.37 -3.41; Mo -2.51 0.50 -5.15; Mo -1.43 -0.41 -2.32; Si -1.38 2.04 -3.42; Mo 1.35 -2.03 -5.69; Mo 0.01 2.46 -5.69; Si 1.35 0.46 -6.86; Si 2.39 -1.62 -3.36"}}], "run_times": ["rev-vdW-DF2 single points on a crystal at several volumes in VASP, 2 runs (2 to 9 atoms): 395 to 502 s each on 16 vCPUs (AMD EPYC, Intel Xeon).", "RPBE single points on a crystal at several volumes in VASP, 2 runs (2 to 9 atoms): 23 to 166 s each on 16 vCPUs (AMD EPYC, Intel Xeon).", "BEEF-vdW single points on a crystal at several volumes in VASP, 2 runs (2 to 9 atoms): 395 to 733 s each on 16 vCPUs (AMD EPYC).", "r²SCAN+rVV10 single points on a crystal at several volumes in VASP, 2 runs (2 to 9 atoms): 367 to 584 s each on 16 vCPUs (AMD EPYC).", "a search with the learned potential PET-MAD, 5 runs (58 atoms): 49 to 67 s each on 16 vCPUs (AMD EPYC, Intel Xeon).", "rev-vdW-DF2 relaxation of a slab in VASP, with the learned potential PET-MAD choosing the steps, 6 runs (58 atoms): 481 to 654 s each on 16 vCPUs (AMD EPYC, Intel Xeon).", "rev-vdW-DF2 single point on a slab in VASP, with Bader's charges by critic2, 5 runs (58 atoms): 423 to 479 s each on 16 vCPUs (AMD EPYC).", "RPBE, BEEF-vdW and r²SCAN+rVV10 single points on a slab in VASP, 5 runs (58 atoms): 1,805 to 5,914 s each on 16 vCPUs (AMD EPYC, Intel Xeon).", "rev-vdW-DF2 test for spin in VASP, 5 runs (58 atoms): 699 to 1,479 s each on 16 vCPUs (AMD EPYC, Intel Xeon).", "rev-vdW-DF2 relaxation of a molecule, and its single points in four functionals, in VASP, 2 runs (2 to 4 atoms): 132 to 321 s each on 16 vCPUs (AMD EPYC)."]}